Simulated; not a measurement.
{"material": "amorphous Si₆₃Ti₂₅B₁₂ oxide", "nominal_atomic_percent": {"B": 4.08, "O": 65.99, "Si": 21.43, "Ti": 8.5}, "how_its_cells_were_made": "The learned potential PET-MAD-S 1.6 cooled 6 melts of about 100 atoms (starting temperature 4200 to 4500 K) at 110 to 120 K/ps, with its pressure corrected to DFT's, to 45% of their starting temperature, and then to 300 K in a few ps. VASP, in r²SCAN+rVV10 without spin, then relaxed each glass's atoms and volume at 0 K. Springs kept the hot anions from pairing. So fast a quench leaves more disorder than a real glass has, and the composition may really crystallise or unmix.", "caution": "Some of these results are doubtful; see the notes after them.", "cells": 6, "density": {"method": "The volume that VASP's r²SCAN+rVV10 gave after the learned potential's quench.", "known_error": "It was 4% from the measured density (root mean square) in 45 oxide glasses and dense films.", "g_per_cm3": 2.41}, "thermal_conductivity": {"method": "Calculated by the harmonic theory of Allen and Feldman, in r²SCAN+rVV10 without spin, by our plane-wave PAW DFT code. That relaxed each cell's atoms again at its volume, to 0.003 eV/Å, and found its force constants by perturbation theory, at 500 eV and Γ. They were interpolated to 4×4×4 wavevectors, with the long-ranged forces of the Born charges. A mode's diffusivity sums its couplings to the others by the heat flux, and we gave that sum's delta function a Gaussian's standard deviation of 1.4 to 1.5 meV, which is four spacings of the lower half of the modes. The modes have Bose–Einstein statistics, and the structure is frozen at every temperature. Anharmonicity, the long free paths of sound waves, any electrons' heat and a film's interfaces are left out.", "known_error": "It usually reads low, and it failed its check on films. For about 55 bulk oxide glasses at room temperature, it gave a median 0.8 of the measured value, and 0.65 to 1.1 for eight in ten. About a quarter of those were measured as diffusivities, which we multiplied by our own heat capacities. For 19 oxide and nitride films the median was 0.8 too, but that range was 0.5 to 1.6, and it predicted the changes between one laboratory's films no better than assuming none. In–Zn and In–Ga–Zn oxides read 0.45 to 0.75, and no oxide of Hf or Zr could be checked. Other temperatures are nearly unchecked, and the cold values can be much lower still, as Si₃N₄'s was at 100 K.", "numerical_tests": "In tests on three to fourteen oxide cells each, other k-points, a higher cutoff or HSE06 moved the value at 300 K by under 2%. Twice the atoms moved Al₂O₃'s by 2%, and SiO₂'s by −1 ± 8%. VASP's force constants, with our own sum, agreed within 3% in two cells.", "cautions": ["Some of these results are doubtful; see the notes after them."], "at_300_k_w_per_m_k": 0.765, "its_standard_error_over_the_cells": 0.009, "by_cell_at_300_k_w_per_m_k": {"1": 0.736, "2": 0.791, "3": 0.766, "4": 0.739, "5": 0.78, "6": 0.776}, "thermal_diffusivity_at_300_k_mm2_per_s": 0.44, "by_temperature_w_per_m_k": {"100 K": 0.401, "150 K": 0.542, "200 K": 0.639, "250 K": 0.71, "300 K": 0.765, "400 K": 0.84, "500 K": 0.888, "600 K": 0.92}, "notes_on_the_results": {"cautions": ["In cell 3, some interpolated modes away from Γ are imaginary, and are left out."]}}, "minimum_thermal_conductivity": {"method": "Cahill and Pohl's formula, for comparison, with the speeds of sound from Voigt's averages of VASP's r²SCAN+rVV10 elastic constants. For those a learned potential proposed how the ions follow a strain.", "known_error": "For about 75 oxides and nitrides, the value at 300 K was a median 1.0 times the measured one, and 0.7 to 1.6 for eight in ten. Such cells' Young's moduli average about a fifth under the measured ones, so the speeds are probably a tenth low.", "longitudinal_and_transverse_speeds_km_per_s": [4.9, 2.99], "at_300_k_w_per_m_k": 0.92, "at_high_temperature_w_per_m_k": 1.0}, "thermodynamics": {"method": "Our harmonic sums over the same r²SCAN+rVV10 modes of our DFT code, at constant volume.", "known_error": "They weren't checked against measurements. They leave out anharmonicity, expansion, the glass transition and the configurational entropy.", "heat_capacity_j_per_g_k": {"100 K": 0.27, "150 K": 0.414, "200 K": 0.536, "250 K": 0.637, "300 K": 0.722, "400 K": 0.851, "500 K": 0.938, "600 K": 0.997}, "vibrational_entropy_at_300_k_j_per_k_and_mole_of_atoms": 15.1, "zero_point_energy_mev_per_atom": 100.0}, "vibrations": {"method": "Our sums over the same harmonic r²SCAN+rVV10 modes and Allen–Feldman diffusivities of our DFT code, with the cells pooled. A participation ratio is 1 where all atoms share a mode's energy equally.", "known_error": "They weren't checked against measurements. In four cells of various glasses, VASP's wavenumbers agreed within about 5 cm⁻¹ (root mean square). So small a cell describes the lowest band poorly, and overstates a localised mode's participation ratio.", "columns": ["per cent of the modes", "their mean diffusivity in mm²/s", "per cent of the conductivity at 300 K", "their mean participation ratio at Γ", "per cent of the infrared intensity at Γ, by the Born charges of every cell"], "by_wavenumber_per_cm": {"0 to 100": [6.9, 0.831, 21.2, 0.46, 0.1], "100 to 200": [12.4, 0.638, 28.1, 0.49, 0.3], "200 to 300": [12.8, 0.462, 19.6, 0.44, 1.3], "300 to 400": [12.7, 0.352, 13.3, 0.45, 5.0], "400 to 500": [9.7, 0.277, 7.0, 0.41, 7.7], "500 to 600": [6.3, 0.227, 3.1, 0.33, 5.0], "600 to 700": [7.1, 0.228, 2.8, 0.28, 6.8], "700 to 800": [6.5, 0.209, 1.9, 0.26, 8.3], "800 to 900": [5.4, 0.131, 0.8, 0.18, 9.1], "900 to 1000": [5.5, 0.185, 0.8, 0.17, 21.0], "1000 to 1100": [6.6, 0.214, 0.9, 0.19, 17.5], "1100 to 1200": [4.7, 0.199, 0.4, 0.13, 6.7], "1200 to 1300": [1.3, 0.151, 0.1, 0.06, 3.1], "1300 to 1400": [1.3, 0.154, 0.0, 0.04, 5.7], "1400 to 1500": [0.6, 0.085, 0.0, 0.03, 1.7], "1500 to 1600": [0.1, 0.028, 0.0, 0.02, 0.2], "2000 to 2100": [0.1, 0.037, 0.0, 0.02, 0.4]}}, "dielectric_response": {"method": "Perturbation theory in r²SCAN+rVV10 by our DFT code, on a shifted 2×2×2 mesh, with the ions' part from the harmonic modes at Γ. One soft mode can dominate that part in a cell, so these are medians over every cell.", "known_error": "These weren't themselves checked against measurements. In 356 oxide cells both constants were a median 2% above those of a method in VASP, whose static constant erred by about 25% against measured oxides. That one was 1.6 to 1.8 times too high for five of nine films with much La or Zr, and only 0.4 to 0.6 of the four highest measured constants, those of Nb₂O₅, SrTa₂O₆, LaLuO₃ and a bismuth borate.", "electronic_dielectric_constant": 2.57, "static_dielectric_constant": 5.2, "mean_born_charges_e": {"B": 2.32, "O": -1.77, "Si": 3.43, "Ti": 3.9}}, "notes_on_the_results": {"caution": ["In these cells, as last relaxed in r²SCAN+rVV10 by our DFT code, boron has only two neighbours within 2 Å at 1 of 24 sites. The learned potential's fast quench often leaves such atoms, which a real glass needn't have. In r²SCAN+rVV10, cells with them typically have a harmonic mode at 1,800 to 2,100 cm⁻¹, which cells without them lack."]}, "run_times": ["r²SCAN+rVV10 relaxation, perturbation theory with a field and Allen–Feldman sums in our DFT code, 6 runs (97 to 103 atoms): 409 to 569 s each on 16 vCPUs (AMD EPYC)."]}